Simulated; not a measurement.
{"material": "Hf0.5Zr0.5O2 with La on 9.38% of the cation sites and P on 9.38% of the cation sites, stress-free", "series": ["Hf0.5Zr0.5O2 with 3 X on cation sites and 3 P on cation sites, in a cell of 32 formula units, stress-free: the element X changes", "Hf0.5Zr0.5O2 with n La on cation sites and n P on cation sites, in a cell of 32 formula units, stress-free: the number n changes", "Fluorite oxides with 3 La on cation sites and 3 P on cation sites, in a cell of 32 formula units, stress-free: the host changes"], "method": "Plane-wave PAW DFT in our DFT code, with static nuclei, in a neutral periodic cell of 32 formula units, Hf13Zr13La3P3O64. Structures were searched with the learned potential PET-MAD, which also proposed the steps, and relaxed on r²SCAN+rVV10's forces at the k-point (¼, ¼, ¼). Values in r²SCAN, PBEsol and LDA are each relaxed again in that functional, on its own lattice, and HSE06's are single points on the r²SCAN+rVV10 structures. Energies, gaps and charges are taken on four k-points that include Γ, after a search for lower electronic states, which also tries spin in the main method, and in the others if the gap is narrow. A gap is between the last filled and the first empty level there, a defect's included. The smooth cutoff is centred at 570 eV, or 510 eV in HSE06. The cell's edges are free and its angles held, but for the monoclinic phase's own. The polar phase's long axis is a, its polar and spacer layers alternate along b, and its polar axis is c. Space groups are those of the pure oxides. Each phase was tested for a plateau by relaxing its atoms further, towards 0.001 eV/Å, and then its cell if they moved, and any fall of over 0.5 meV per formula unit was kept. The cations are in one fixed quasi-random arrangement. Coordinations are Hoppe's effective ones, with their weighted bond lengths. The search for the tetragonal phase leans against forms in which Hf and Zr lose their eighth bond, and of two searches for a sevenfold phase, one that keeps it whole is preferred to one that half collapses. Two cells' levels are lined up by the mean electrostatic potential at their O atoms. There is no vibrational, surface or interface energy.", "known_errors": ["The checks against measurements give mean differences, for r²SCAN+rVV10 unless another method is named. Our marks were set beforehand. A value's is in brackets, and changes between compositions or stresses have to be within 50% of their size, with 80% going the right way.", "The polar phase's lattice constants, against measured ones of HfO2 with Ce, Y or Zr and of ZrO2: 0.6% off on 16 values (mark 1%). This met our marks.", "The HSE06 gap, against a film of Hf0.5Zr0.5O2: 6% too high on 1 value (mark 10%). This met our marks.", "The tetragonal phase's energy over the monoclinic's at 0 K, against the heats of that change in hot HfO2 and ZrO2: 28% too high on 2 values (mark 30%); the change is 98% off. This missed our marks.", "Whether the dopants with which one lab found a high remanent polarisation (Y, La, Sr, Ba, Nd, Sm and Er) favour polar over monoclinic HfO2, at 6.25%, more than those with a low one (Al, Ga, In, Mg, Co and Ni): 42 of 42 pairs go the right way. This met our marks. The order within either group wasn't tested.", "Which way HfO2's phases move with more Y, Sr, Ba, Mg or Ce, against experiment: 5 of 6 go the right way. This met our marks. The wrong one is Mg's.", "Other dopants weren't checked, nor the effects of vacancies or strain.", "VASP's r²SCAN+rVV10 differs by 6% on 23 energies (of 36 meV per formula unit on average).", "In undoped crystals, on 33 energies (of 47 meV per formula unit on average), the differences from the RPA are 6% for r²SCAN+rVV10, 33% for r²SCAN, 13% for PBEsol, 35% for LDA and 50% for HSE06.", "A doped cell's stress-free phases are searched twice, the second time harder. So a lower form may remain.", "Another quasi-random arrangement of the dopants changed 84 energies between phases by 24% on average, and 28 meV per formula unit at most."], "doubts": ["Some of these results are doubtful; see the notes after them."], "energy_over_the_monoclinic_phase_meV_per_formula_unit": {"antipolar orthorhombic (Pbca)": {"r²SCAN+rVV10": 20.5, "PBEsol": 36.3, "LDA": 21.1, "HSE06": 53.4, "methods_agree_on_the_sign": "yes among these, but there is no value in r²SCAN"}, "tetragonal (P4₂/nmc)": {"r²SCAN+rVV10": -144.7, "r²SCAN": -123.9, "PBEsol": -120.3, "LDA": -147.0, "HSE06": -110.5, "methods_agree_on_the_sign": "yes"}}, "lowest_of_these": {"r²SCAN+rVV10": "tetragonal", "r²SCAN": "tetragonal", "PBEsol": "tetragonal", "LDA": "tetragonal", "HSE06": "tetragonal"}, "r²SCAN+rVV10_over_the_polar_phase_in_two_other_quasi_random_arrangements_searched_once_meV_per_formula_unit": ["no polar phase was found", "no polar phase was found"], "phases": {"polar orthorhombic (Pca2₁)": {"search": "PET-MAD relaxed 43 starts, of which 17 kept this phase, and r²SCAN+rVV10 refined 4.", "not_found": "In r²SCAN+rVV10 it distorted past our own limits for counting it as that phase, or changed its variant. It ended 0.38 Å rms from the pure polar phase, with 8 atoms over 0.7 Å from its sites, and 20% of the way to the Pbcn phase. That end lies at -6.4 meV per formula unit from the monoclinic phase."}, "monoclinic (P2₁/c)": {"search": "PET-MAD relaxed 51 starts, of which 49 kept this phase, and r²SCAN+rVV10 refined 3.", "r²SCAN+rVV10": {"a_b_c_A": [5.438, 5.163, 5.174], "angles_deg": [90.0, 90.0, 96.6], "volume_per_cation_site_A3": 36.07, "by_element": {"La": {"coordination": 6.0, "bond_A": 2.343, "bader_charge_e": 2.13}, "Hf": {"coordination": 6.1, "bond_A": 2.112, "bader_charge_e": 2.72}, "Zr": {"coordination": 6.2, "bond_A": 2.132, "bader_charge_e": 2.68}, "P": {"coordination": 4.0, "bond_A": 1.558, "bader_charge_e": 3.85}, "O": {"coordination": 2.7, "bond_A": 2.018, "bader_charge_e": -1.38}}}, "r²SCAN": {"a_b_c_A": [5.471, 5.183, 5.178], "angles_deg": [90.0, 90.0, 96.6]}, "PBEsol": {"a_b_c_A": [5.431, 5.166, 5.173], "angles_deg": [90.0, 90.0, 97.4]}, "LDA": {"a_b_c_A": [5.37, 5.117, 5.134], "angles_deg": [90.0, 90.0, 97.3]}, "gap_eV": {"r²SCAN+rVV10": 4.11, "r²SCAN": 4.12, "PBEsol": 3.63, "LDA": 3.61, "HSE06": 5.23}}, "antipolar orthorhombic (Pbca)": {"search": "PET-MAD relaxed 67 starts, of which 46 kept this phase, and r²SCAN+rVV10 refined 2.", "r²SCAN+rVV10": {"a_b_c_A": [5.314, 5.106, 5.121], "volume_per_cation_site_A3": 34.74, "by_element": {"La": {"coordination": 6.8, "bond_A": 2.408, "bader_charge_e": 2.17}, "Hf": {"coordination": 6.2, "bond_A": 2.118, "bader_charge_e": 2.72}, "Zr": {"coordination": 6.2, "bond_A": 2.129, "bader_charge_e": 2.68}, "P": {"coordination": 4.0, "bond_A": 1.562, "bader_charge_e": 3.85}, "O": {"coordination": 2.7, "bond_A": 2.021, "bader_charge_e": -1.38}}}, "PBEsol": {"a_b_c_A": [5.309, 5.097, 5.115]}, "LDA": {"a_b_c_A": [5.264, 5.044, 5.068]}, "gap_eV": {"r²SCAN+rVV10": 4.0, "PBEsol": 3.49, "LDA": 3.46, "HSE06": 5.14}}, "tetragonal (P4₂/nmc)": {"search": "PET-MAD relaxed 59 starts, of which 52 kept this phase, and r²SCAN+rVV10 refined 5.", "r²SCAN+rVV10": {"a_b_c_A": [5.153, 5.205, 5.138], "volume_per_cation_site_A3": 34.45, "by_element": {"La": {"coordination": 7.4, "bond_A": 2.42, "bader_charge_e": 2.17}, "Hf": {"coordination": 6.1, "bond_A": 2.114, "bader_charge_e": 2.73}, "Zr": {"coordination": 6.1, "bond_A": 2.128, "bader_charge_e": 2.69}, "P": {"coordination": 4.0, "bond_A": 1.562, "bader_charge_e": 3.87}, "O": {"coordination": 2.7, "bond_A": 2.021, "bader_charge_e": -1.38}}, "rms_shift_from_the_pure_phase_A": 0.37, "share_of_Hf_and_Zr_with_eight_bonds_of_those_that_vacancies_allow": 0.5}, "r²SCAN": {"a_b_c_A": [5.163, 5.236, 5.163]}, "PBEsol": {"a_b_c_A": [5.147, 5.194, 5.13]}, "LDA": {"a_b_c_A": [5.104, 5.142, 5.086]}, "gap_eV": {"r²SCAN+rVV10": 4.28, "r²SCAN": 4.25, "PBEsol": 3.78, "LDA": 3.78, "HSE06": 5.44}}, "non-polar orthorhombic (Pbcn)": {"search": "PET-MAD relaxed 27 starts, of which 0 kept this phase, and r²SCAN+rVV10 refined 2.", "not_found": "In r²SCAN+rVV10 it relaxed to a structure nearer to the tetragonal phase. It ended 0.49 Å rms from the pure tetragonal phase, with 14 atoms over 0.7 Å from its sites, and 27% of the way to the polar phase. That end lies at -52.8 meV per formula unit from the monoclinic phase."}}, "r²SCAN+rVV10_structure_of_the_polar_start's_end": {"cell_A": [[10.689, 0.0, 0.0], [0.0, 10.122, 0.0], [0.0, 0.0, 10.227]], "fractional_positions": {"La": "0.0067 0.0026 0.0089; 0.4872 0.2750 0.2503; 0.5004 0.5073 0.4951", "Hf": "0.0195 0.9868 0.5010; 0.9853 0.2327 0.7527; 0.0165 0.4850 0.5180; 0.9927 0.7358 0.2463; 0.2660 0.2252 0.5152; 0.2715 0.7362 0.5108; 0.4856 0.2323 0.7241; 0.5113 0.5369 0.9790; 0.5009 0.7561 0.2286; 0.7513 0.9902 0.7580; 0.7598 0.2637 0.9889; 0.7749 0.2152 0.5049; 0.7788 0.7578 0.9987", "Zr": "0.9969 0.2360 0.2640; 0.0286 0.4957 0.0172; 0.9714 0.7325 0.7340; 0.2434 0.0073 0.2506; 0.2327 0.0047 0.7601; 0.2727 0.2434 0.9972; 0.2299 0.5093 0.7552; 0.2637 0.7314 0.0199; 0.5232 0.0380 0.9988; 0.5159 0.0078 0.4887; 0.7370 0.0219 0.2437; 0.7333 0.5020 0.7353; 0.7534 0.7331 0.4748", "P": "0.2024 0.5022 0.2879; 0.4793 0.8046 0.7810; 0.7450 0.4605 0.2737", "O": "0.1443 0.1546 0.1379; 0.1173 0.1278 0.3831; 0.1306 0.1331 0.6269; 0.1259 0.1474 0.8699; 0.0764 0.4133 0.2105; 0.1909 0.4008 0.4327; 0.0701 0.3982 0.6853; 0.1820 0.4045 0.9406; 0.1636 0.6154 0.1530; 0.0858 0.5974 0.3659; 0.1247 0.6404 0.6223; 0.0939 0.6351 0.8814; 0.0949 0.8826 0.1824; 0.1789 0.8912 0.4292; 0.0832 0.8941 0.6728; 0.1943 0.8943 0.9218; 0.3801 0.1136 0.1235; 0.3630 0.0994 0.3785; 0.3748 0.0738 0.6274; 0.3754 0.1195 0.8710; 0.3019 0.4060 0.2241; 0.4530 0.2818 0.5070; 0.3086 0.3228 0.7046; 0.4369 0.3528 0.0000; 0.4092 0.6254 0.1172; 0.3070 0.6075 0.3575; 0.3499 0.5837 0.6206; 0.3415 0.5985 0.8913; 0.3345 0.8523 0.1703; 0.4276 0.8355 0.4359; 0.3518 0.8159 0.7038; 0.4408 0.8615 0.9171; 0.6431 0.1630 0.1168; 0.6312 0.1411 0.3754; 0.6409 0.1210 0.6254; 0.6139 0.1685 0.8708; 0.6204 0.4675 0.1983; 0.7037 0.3859 0.4017; 0.5637 0.4074 0.7100; 0.6828 0.4366 0.9312; 0.6247 0.6880 0.0728; 0.6029 0.6674 0.3618; 0.6569 0.6207 0.5996; 0.5492 0.6759 0.8127; 0.5737 0.9328 0.1769; 0.6778 0.9093 0.4205; 0.5669 0.8978 0.7021; 0.6823 0.9271 0.9355; 0.8773 0.1418 0.1362; 0.8757 0.0893 0.3805; 0.8931 0.0966 0.6285; 0.8525 0.1299 0.8687; 0.8310 0.3755 0.1850; 0.9379 0.3244 0.4384; 0.8201 0.3355 0.6692; 0.9314 0.3518 0.9257; 0.9194 0.6447 0.0886; 0.8226 0.5818 0.3223; 0.8861 0.5976 0.6006; 0.8312 0.6319 0.8484; 0.8402 0.8652 0.1628; 0.9335 0.8181 0.4162; 0.8181 0.8435 0.6428; 0.9008 0.8680 0.8697"}}, "notes_on_the_results": {"doubts": ["In r²SCAN, the antipolar phase distorted past our own limits for counting it as that phase. It ended 0.51 Å rms from the pure antipolar phase, with 18 atoms over 0.7 Å from its sites, and 26% of the way to another variant of it.", "The cell that is listed as tetragonal is so only on average. It has distorted with the cell's own period, and only 50% of the Hf and Zr that could have eight bonds keep them. An undistorted tetragonal phase would lie higher."]}, "run_times": ["one phase's search with PET-MAD, and its r²SCAN+rVV10 relaxations in our DFT code, 20 runs (96 atoms): 207 to 1,739 s each on 8 vCPUs (AMD EPYC, AMD EPYC 9755, Intel Xeon, Intel Xeon 6975P-C).", "tighter r²SCAN+rVV10 relaxations of the phases in our DFT code, 7 runs (96 atoms): 76 to 98 s each on 8 vCPUs (AMD EPYC 9755).", "r²SCAN+rVV10 single points in our DFT code, with a search for lower electronic states and Bader charges (96 atoms): 1,166 s on 8 vCPUs (AMD EPYC 9755).", "the phases, bands and saddle relaxed again in r²SCAN, in our DFT code, with steps from PET-MAD (96 atoms): 563 s on 8 vCPUs (AMD EPYC 9755).", "tighter r²SCAN relaxations of the phases in our DFT code (96 atoms): 141 s on 8 vCPUs (AMD EPYC 9755).", "r²SCAN single points in our DFT code, with a search for lower electronic states (96 atoms): 360 s on 8 vCPUs (Intel Xeon Platinum 8488C).", "the phases, bands and saddle relaxed again in PBEsol, in our DFT code, with steps from PET-MAD (96 atoms): 183 s on 8 vCPUs (AMD EPYC 9755).", "tighter PBEsol relaxations of the phases in our DFT code (96 atoms): 215 s on 8 vCPUs (AMD EPYC 9755).", "PBEsol single points in our DFT code, with a search for lower electronic states (96 atoms): 81 s on 8 vCPUs (AMD EPYC 9755).", "the phases, bands and saddle relaxed again in LDA, in our DFT code, with steps from PET-MAD (96 atoms): 269 s on 8 vCPUs (AMD EPYC 9755).", "tighter LDA relaxations of the phases in our DFT code (96 atoms): 215 s on 8 vCPUs (AMD EPYC 9755).", "LDA single points in our DFT code, with a search for lower electronic states (96 atoms): 114 s on 8 vCPUs (Intel Xeon 6975P-C).", "HSE06 single points in our DFT code, with a search for lower electronic states (96 atoms): 32 s on one H100."]}